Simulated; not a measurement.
{"what": "Modifying a surface, as before an etch: O replaced by 2 F, on bare bixbyite In₂O₃(111)", "coverage": "9 exchanges in the cell, which is 5.1 per nm², or 9 for each (1×1) cell of the unreconstructed face", "series": "The coverage changes, through 1, 3, 6, 9, 12 and 18 in the cell.", "method": "Plane-wave PAW DFT in our DFT code, with a smooth cutoff centred on 570 eV, a Γ-centred 2×2 mesh, a dipole correction, and Gaussian smearing of 0.02 eV, extrapolated to zero. Slabs and gases were relaxed in r²SCAN+rVV10. RPBE, rev-vdW-DF2 and HSE06 are single points on the r²SCAN+rVV10 structures and lattice, and of those only rev-vdW-DF2 has dispersion. The cell keeps the untreated lattice, so a modified layer can be strained. Energies have no zero-point, thermal or spin–orbit terms, and none is a barrier. Each slab's energy had a search for lower electronic states, spin-polarised ones included (a lighter one in HSE06). Each gas is the lowest of a few shapes, in each functional's own lowest spin, which needn't be the measured ground state.", "starting_surface": "In₄₈O₇₂, over 177.7 Å². The slab was cut from the bulk crystal, with 3 trilayers, of which the lowest is held. Its back is bare and relaxed.", "search": "Basin hopping with short anneals, on the learned potentials PET-MAD-XS and PET-MAD-S (1.6), which have no spin, tried 14,763 structures, with the added atoms on the surface, in its bonds and beneath it. From the lowest, 200 more were tried on another learned potential. The lowest structures from other starting surfaces, at a neighbouring coverage (after a further search) and with other added elements were also tried here, first on a learned potential. The structure shown was missed by this coverage's own search, and found by a further search from a neighbouring coverage's lowest. The surface's own atoms could move, but none was added or lost beyond the exchange, which fixes only the net composition. A structure didn't count if a molecule had come off, if two like added atoms had bonded, if one lay among the held atoms, or if it stood over 6 Å above the starting top. DFT calculated 24 of them and relaxed 21, with PET-MAD-S choosing the optimiser's steps. The lowest in this cell needn't be the real surface's form, nor one that it can reach.", "known_errors": "This surface's values haven't been checked against measurements. On elemental metals, r²SCAN+rVV10 overbound 14 measured adatoms by a mean 12% of their bonds (0.41 eV), and RPBE erred by 5%. Against nine measured enthalpies of reactions among main-group gases, the bare electronic energies were off by a mean 2% (0.16 eV) in r²SCAN+rVV10, 8% in RPBE, 5% in rev-vdW-DF2 and 2% in HSE06. Against four of tungsten's fluorides, which also lack spin–orbit coupling, r²SCAN+rVV10 overbound by a mean 7% (0.9 eV). Removal energies haven't been checked against measurements, and aren't etch rates. They can jump by several eV between coverages, with how well the hole heals. Of about 1,600 whose remaining atoms another calculation also reached, a fifth were over 10% lower with the rest in its lowest known form. RPBE's removal energies can be far below the others'. In one test each on Si, TiN and HfO₂, relaxing the slabs in RPBE at its own volume raised them by 1, 5 and 19% (up to 0.65 eV), which closed under a fifth of that difference. A second search, twice as hard and from another seed, ended over 0.05 eV a cell above or below the first in 3 of 78 plain overlayers, and in 33 of 76 rebuilt layers. Those 33 differed by a median 3% of the mean reaction energy (0.04 eV), and four by over 10%. On the same structures and one k-point, VASP differed from our DFT code by a mean 0.7% in both 173 reaction energies (0.01 eV) and 100 removal energies (0.03 eV). Lower structures can still have been missed. A rebuilt layer's shift of levels depends on the structure that its search ended in, which all the methods share. In 76 such layers a second search moved it by a mean 22% (0.24 eV) in r²SCAN+rVV10, and by up to 2 eV, with a change of sign. It moved 78 plain overlayers' shifts by a mean 4%, and seven of those by 0.05 to 0.5 eV.", "lowest_structure_in_r²SCAN+rVV10": "Back bonds broken in the cell, besides those of the atoms that were exchanged: 3. Added atoms that lie beneath a neighbour: 3. New bonds among the surface's own atoms: 3 In–O.", "reaction_energies_eV (negative is downhill)": [{"reaction": "O(surface) + 2 HF(g) → 2 F(surface) + H₂O(g)", "mean_from_the_starting_surface": {"r²SCAN+rVV10": -1.76, "RPBE": -1.13, "rev-vdW-DF2": -1.4, "HSE06": -1.46}, "methods_on_its_sign": "they agree", "mean_from_6_to_9_in_the_cell": {"r²SCAN+rVV10": -1.45, "RPBE": -0.85, "rev-vdW-DF2": -1.11, "HSE06": -1.19}}, {"reaction": "O(surface) + F₂(g) → 2 F(surface) + 1/2 O₂(g)", "mean_from_the_starting_surface": {"r²SCAN+rVV10": -4.9, "RPBE": -4.16, "rev-vdW-DF2": -4.4, "HSE06": -4.66}, "methods_on_its_sign": "they agree"}], "taking_off_an_atom": {"about": "The energy to take one atom of the surface into the gas, alone or with ligands from within 5 Å. PET-MAD-S ranked up to 12 unlike atoms that have enough within that reach, mostly with only their own and the nearest others, and DFT relaxed what the easiest of those left behind. That had no further search, so each value is an upper bound on its reaction's energy in this cell. A lone atom was taken from a modified site. Bonds and moves are net changes, since a like atom can drop into the hole. Only these products were tried.", "from_this_surface": [{"leaves_as": "InF₃(g)", "its_unpaired_electrons_in_r²SCAN+rVV10": 0, "energy_eV": {"r²SCAN+rVV10": 5.11, "RPBE": 2.48, "rev-vdW-DF2": 4.08, "HSE06": 3.84}, "methods_on_the_sign": "they agree", "bonds_cut": {"In–O": 2, "In–F": 4}, "its_ligands": "It had 3 of its 3 ligands already.", "atoms_tried": 12, "largest_move_of_the_rest_Å": 0.79}]}, "the_modified_layer": {"about": "All in r²SCAN+rVV10, as means over each group. For the surface's own atoms, two numbers are the values before and after the modification. Bonds are judged by distance. A back bond joins two of the starting surface's atoms, other than H and terminal groups, and counts as broken once it's 25% longer or another atom has gone into it. ICOHP (more negative for a stronger covalent bond, and not a bond energy) and the bond order ICOBI come from our DFT code's own, still provisional projection, and compare only between bonds of the same elements. Bader's charges are left out where their basins are in doubt. Löwdin's depend on the projection, and show only trends.", "added_atoms": [{"atoms": "12 F, bonded to 2 In", "height_over_those_Å": 1.11, "Bader_charge_e": -0.76, "Löwdin_charge_e": -0.5, "F–In": {"length_Å": 2.171, "range_Å": [2.03, 2.35], "ICOHP_eV": -3.27, "ICOBI": 0.33}}, {"atoms": "3 F, bonded to 3 In", "height_over_those_Å": 0.8, "Bader_charge_e": -0.78, "Löwdin_charge_e": -0.49, "F–In": {"length_Å": 2.297, "range_Å": [2.12, 2.5], "ICOHP_eV": -2.44, "ICOBI": 0.24}}, {"atoms": "2 F, bonded to 3 In, with at least one of those over 0.6 Å above it", "height_over_those_Å": -0.08, "Bader_charge_e": -0.8, "Löwdin_charge_e": -0.49, "F–In": {"length_Å": 2.307, "range_Å": [2.2, 2.54], "ICOHP_eV": -2.29, "ICOBI": 0.22}}, {"atoms": "1 F, bonded to 2 In, with at least one of those over 0.6 Å above it", "height_over_those_Å": -0.2, "Bader_charge_e": -0.8, "Löwdin_charge_e": -0.51, "F–In": {"length_Å": 2.236, "range_Å": [2.09, 2.38], "ICOHP_eV": -2.8, "ICOBI": 0.27}}], "lowest_and_highest_added_atom_over_the_starting_top_Å": [-2.46, 0.51], "mean_distance_to_the_nearest_like_added_atom_Å": {"F": 2.87}, "the_surface's_atoms": [{"atoms": "3 In, bonded to 1 F of the added atoms", "rise_Å": 0.0, "Bader_charge_e": [1.93, 1.98], "change_of_Löwdin_charge_e": 0.05, "back_bonds_an_atom": {"before": 5.7, "kept": 4.7, "lost_in_the_exchange": 1.0}, "kept_back_bonds": {"to": "O", "length_Å": [2.211, 2.18], "ICOHP_eV": [-3.33, -3.59], "ICOBI": [0.408, 0.439]}}, {"atoms": "8 In, bonded to 2 F of the added atoms", "rise_Å": 0.09, "Bader_charge_e": [1.91, 2.02], "change_of_Löwdin_charge_e": 0.09, "back_bonds_an_atom": {"before": 5.2, "kept": 4.1, "broken": 0.4, "lost_in_the_exchange": 0.8}, "kept_back_bonds": {"to": "O", "length_Å": [2.176, 2.175], "ICOHP_eV": [-3.58, -3.55], "ICOBI": [0.445, 0.428]}}, {"atoms": "6 In, bonded to 3 F of the added atoms", "rise_Å": 0.05, "Bader_charge_e": [1.92, 2.06], "change_of_Löwdin_charge_e": 0.14, "back_bonds_an_atom": {"before": 5.3, "kept": 2.5, "lost_in_the_exchange": 2.8, "new": {"O": 0.5}}, "kept_back_bonds": {"to": "O", "length_Å": [2.207, 2.164], "ICOHP_eV": [-3.29, -3.72], "ICOBI": [0.402, 0.453]}}, {"atoms": "1 In, bonded to 4 F of the added atoms", "rise_Å": 0.38, "Bader_charge_e": [1.89, 2.1], "change_of_Löwdin_charge_e": 0.19, "back_bonds_an_atom": {"before": 5.0, "kept": 2.0, "lost_in_the_exchange": 3.0}, "kept_back_bonds": {"to": "O", "length_Å": [2.161, 2.107], "ICOHP_eV": [-3.7, -4.08], "ICOBI": [0.444, 0.477]}}], "broken_back_bonds_in_the_cell": 3}, "levels_eV": {"about": "The edges are the highest filled and lowest empty levels on the mesh, from the vacuum over the top face. The whole slab's are often states of its untreated back, so the upper half's take only levels with a third or more of their weight above about the starting slab's middle, and can jump by 1 eV or more as a level crosses that share. They are a thin slab's, which may be surface states, and aren't the bulk's ionisation energy or electron affinity.", "edges": {"r²SCAN+rVV10": {"before": {"whole_slab": [-6.5, -5.09], "upper_half": [-6.5, -5.09]}, "after": {"whole_slab": [-7.22, -5.75], "upper_half": [-7.64, -5.75]}}, "HSE06": {"before": {"whole_slab": [-7.18, -4.8], "upper_half": [-7.18, -4.8]}, "after": {"whole_slab": [-7.98, -5.51], "upper_half": [-8.49, -5.51]}}}, "rise_of_the_vacuum_level_over_the_held_atoms'_potential": {"r²SCAN+rVV10": 0.68, "RPBE": 0.71, "rev-vdW-DF2": 0.7, "HSE06": 0.75}}, "other_structures": {"others_that_r²SCAN+rVV10_relaxed_to_within_0.01_to_0.2_eV_a_cell": 7, "some_with_other_sites_or_bonds (which needn't be the next lowest)": [{"r²SCAN+rVV10_energy_above_this_one_eV_a_cell": 0.09, "added_atoms": "10 F bonded to 2 In; 4 F bonded to 3 In; 4 F bonded to 3 In, with at least one of those over 0.6 Å above it. Broken bonds of the surface's own: 2. New ones: 2."}, {"r²SCAN+rVV10_energy_above_this_one_eV_a_cell": 0.68, "added_atoms": "9 F bonded to 3 In; 7 F bonded to 2 In; 2 F bonded to 1 In. Broken bonds of the surface's own: 0."}]}, "structure": {"about": "Relaxed in r²SCAN+rVV10, in Cartesian Å, and without its 40 deepest atoms.", "cell": [[14.324, 0.0, 0.0], [-7.162, 12.405, 0.0], [0.0, 0.0, 27.0]], "added": ["F 7.68 7.86 10.46", "F 3.56 2.64 10.41", "F 10.43 1.71 10.37", "F 8.02 10.64 10.28", "F -3.70 7.97 10.22", "F 2.07 5.22 10.21", "F 1.72 11.64 10.12", "F -2.22 10.82 10.11", "F -1.09 5.12 10.09", "F 3.27 8.84 10.06", "F 2.13 0.28 9.88", "F -0.03 8.30 9.86", "F 5.82 4.82 9.72", "F 8.61 5.00 9.61", "F 7.36 2.45 9.61", "F 7.28 9.55 8.01", "F 2.49 1.76 7.84", "F -6.64 12.25 7.49"], "others": ["O 0.09 2.12 9.87", "O 5.40 11.30 9.77", "In 14.24 0.09 9.48", "In 9.01 9.09 9.36", "In 1.83 3.23 9.34", "In 3.65 12.39 9.17", "O 5.38 0.89 9.11", "O 5.28 7.40 9.09", "O 11.03 4.11 9.09", "In 5.17 2.95 9.02", "In 7.13 6.42 9.02", "In 9.32 2.96 8.99", "In 3.59 6.22 8.87", "In 7.30 0.11 8.85", "In 10.70 6.13 8.85", "In 5.08 9.45 8.82", "In -1.44 3.19 8.81", "In -1.76 9.29 8.80", "In 1.72 9.31 8.76", "In -0.02 6.25 8.75", "In -3.43 12.14 8.75", "O 0.03 10.46 8.38", "O -1.92 7.27 8.37", "O 1.80 7.17 8.36", "O 3.51 4.20 8.29", "O 9.02 7.30 8.23", "O -3.86 10.11 8.23", "O 12.32 1.18 8.17", "O 9.15 0.94 8.16", "O 0.39 4.19 8.11", "O 3.36 10.59 8.09", "O 5.60 3.06 6.98", "O 7.00 6.02 6.97", "O 8.88 3.34 6.96", "O 6.86 0.13 6.67", "O 3.80 6.45 6.67", "O 10.81 5.88 6.66", "O -3.31 12.29 6.58", "O 5.14 9.12 6.58", "O -1.67 9.45 6.57", "O -1.83 3.44 6.56", "O -0.20 6.32 6.52", "O 1.75 9.11 6.51", "In 3.82 4.26 6.15", "In 8.93 6.94 6.12", "In -2.02 7.35 6.11", "In 0.17 10.50 6.11", "In 1.80 7.00 6.10", "In 8.73 1.20 6.08", "In 12.58 1.35 6.03", "In -3.61 10.24 5.99", "In 0.07 4.20 5.97", "In 3.48 10.36 5.96", "In 7.16 4.14 5.93", "In 2.01 0.81 5.90", "In 6.85 10.22 5.86", "In 5.56 7.14 5.77", "In 5.35 1.27 5.75", "In 10.58 4.01 5.75", "O 5.30 11.70 5.54", "O 0.32 1.97 5.53", "O -5.60 11.07 5.48", "O -3.94 8.26 5.34", "O 1.97 4.87 5.33", "O 1.95 11.68 5.30", "O 10.58 1.85 5.25", "O 7.44 8.20 5.24", "O 3.49 2.33 5.24", "O 5.44 5.03 4.94", "O 8.78 5.16 4.92", "O 7.23 2.23 4.92"]}, "run_times": ["r²SCAN+rVV10 relaxation of the starting surface in our DFT code, with other functionals' single points (120 atoms): 1,735 s on 16 vCPUs (Intel Xeon).", "r²SCAN+rVV10 relaxations of a gas in our DFT code, with other functionals' single points, 5 runs (2 to 4 atoms): 143 to 1,851 s each on 8 vCPUs (AMD EPYC, Intel Xeon).", "relaxations with the treatment undone, on the learned potential PET-MAD-S (1.6): 149 s on 16 vCPUs (Intel Xeon Platinum 8488C).", "HSE06 single points in our DFT code, from r²SCAN+rVV10's states (120 atoms): 53 s on one H200.", "basin hopping on the learned potentials PET-MAD-XS and PET-MAD-S (1.6), 4 runs (129 atoms): 3,159 to 7,951 s each on 16 vCPUs (AMD EPYC).", "random changes to structures, with no calculation: 7 s on 4 vCPUs (Intel Xeon).", "relaxations with a learned potential, and not DFT, 3 runs (129 atoms): 3 to 31 s each on one shared H100.", "r²SCAN+rVV10 relaxations of a coverage's candidates in our DFT code, with other functionals' single points, 2 runs (129 atoms): 2,210 to 4,186 s each on 16 vCPUs (AMD EPYC, AMD EPYC 9755).", "r²SCAN+rVV10 relaxations of the surfaces that products leave behind, in our DFT code, with other functionals' single points (125 atoms): 1,747 s on 16 vCPUs (Intel Xeon 6975P-C).", "HSE06 single points in our DFT code, from r²SCAN+rVV10's states (129 atoms): 80 s on one H100."]}